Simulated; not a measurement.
{"property": "adsorption energy", "adsorbate": "AlEt3", "adsorbate_name": "triethylaluminium", "adsorbate_formula": "C6H15Al", "surface": "bare α-Al₂O₃(0001)", "series": ["Adsorption of compounds of Al on bare α-Al₂O₃(0001), changing the ligands", "Adsorption of AlEt3 on bare oxides, changing the oxide", "Adsorption of AlEt3 on α-Al₂O₃(0001), changing how the surface is ended"], "definition": "The energy of the slab with one adsorbate, less those of the relaxed clean slab and the free adsorbate, so that a negative one means binding. It has no zero-point, thermal or spin–orbit term.", "method": "Plane-wave PAW DFT, with a dipole correction and Gaussian smearing of 0.01 eV, extrapolated to none. r²SCAN+rVV10 relaxed the slabs at a cutoff of 570 eV with the Γ point. rev-vdW-DF2, RPBE-D3, HSE06-D3 and ωB97M-V are self-consistent single points on those structures, at 510 eV (570 for ωB97M-V). D3 is the dftd3 library's, with zero damping for RPBE and Becke–Johnson damping for HSE06. The free adsorbate is in a box, at Γ, relaxed from a conformer that the learned potential OrbMol chose. The DFT code's cutoffs are the middle of a smooth edge, and its single points have its search for lower electronic states. The slab's runs have no spin, and that with the adsorbate was tested for a magnetic state.", "slab": "The slab was cut from the bulk crystal, with 4 Al–O₃–Al layers, of which the lowest is held. Its back is bare and relaxed. Its cell has 56 Al and 84 O, and one adsorbate on one side, which is 0.73 per nm².", "search": "The learned potential PET-MAD with D3 and another learned potential proposed poses from 240 starts and 48 further moves. DFT took a few steps in 12 trials, and went on to relax 5. The search was for the whole molecule, and didn't look for its reactions, whose products may lie much lower. Starts were put in contact, so a barrier may lie between the gas and a structure here.", "known_errors": "Against 25 measured energies of small molecules on bare MgO, TiO₂ and ZnO, r²SCAN+rVV10 passed our check. It missed them by 0.12 eV on average (20% of their mean), always binding too strongly, and changes between like cases by 0.08 eV (23%). The other methods' errors in the energies were 9% in rev-vdW-DF2, 17% in RPBE-D3, 24% in HSE06-D3 and 19% in ωB97M-V. None of those adsorbates had Al, so this case counts as unchecked. In 76 adsorptions of molecules on silicon and, less often, its oxide and nitride, mostly weak ones, the mean differences from our values corrected to CCSD(T) were 8% (0.05 eV) for r²SCAN+rVV10, 10% for rev-vdW-DF2, 12% for ωB97M-V, 15% for RPBE-D3 and 17% for HSE06-D3. In 70 random cases, two searches that were at least as thorough as this one differed by over 0.05 eV in five (by up to 1.2 eV, or about 50%), and in a sixth only one of them found a minimum with the molecule whole. So a lower structure is missed in a few per cent or more. In 25 cases, 1.3 to 2 times the area moved the energy by 0.02 eV on average (1%), and 0.19 at most. In 27 cases on nine crystalline faces, a slab half as thick again moved it by 0.01 eV on average (1%) and 0.08 at most, but on rutile TiO₂(110) the thickness moved it by up to 0.3 eV (12%).", "notes": ["The energies count from a single molecule, but its vapour can be largely dimers or larger clusters, from which it would bind less strongly."], "adsorption_energy_eV": {"r²SCAN+rVV10": -2.98, "rev-vdW-DF2": -2.56, "RPBE-D3": -2.56, "HSE06-D3": -3.16, "ωB97M-V": -2.96}, "agreement": "The 5 functionals agree on the sign. They span 0.60 eV, or 20% of r²SCAN+rVV10's value.", "lower_product_from_another_start": {"about": "So in r²SCAN+rVV10 the whole adsorbate is at best metastable. The barrier to this wasn't calculated and may be high, and other products may lie lower.", "binding": "It is split into C2H5Al (bonded to the surface's O) and 2 × C2H5 (bonded to the surface's Al). Within the adsorbate 2 Al–C bonds opened. Within the slab 2 Al–O bonds formed.", "energy_from_the_same_zero_eV": {"r²SCAN+rVV10": -4.64, "rev-vdW-DF2": -4.32, "RPBE-D3": -4.31, "HSE06-D3": -4.9, "ωB97M-V": -4.68}}, "log10_of_the_desorption_rate_per_s": {"about": "Only an estimate, which takes the binding energy for the barrier. Its prefactor of 1e16 per second is assumed, and could be off by two or three powers of ten. Each 0.1 eV of error in the energy is about another, and r²SCAN+rVV10 mostly binds too strongly, so the true rate is probably higher, and may lie outside the range. A reaction may come first.", "150 °C": {"r²SCAN+rVV10": -19, "range_over_the_functionals": [-22, -14]}, "300 °C": {"r²SCAN+rVV10": -10, "range_over_the_functionals": [-12, -7]}}, "in_r²SCAN+rVV10": {"geometry": {"about": "A bond here is a distance within 0.4 Å of the sum of two covalent radii, or 0.3 Å with H.", "binding": "Its Al is bonded to 1 Al and 1 O of the surface; 1 of its C is bonded to 1 Al of the surface. Within the slab 2 Al–O bonds formed.", "bonds_to_the_surface": {"adsorbate Al (which had bonds to 3 C) to surface O (which had bonds to 3 Al)": {"ang": [1.87], "bond_index_ICOBI": [0.48]}, "adsorbate C (which had bonds to 1 C, 2 H and 1 Al) to surface Al (which had bonds to 3 O)": {"ang": [2.04], "bond_index_ICOBI": [0.46]}, "adsorbate Al (which had bonds to 3 C) to surface Al (which had bonds to 3 O)": {"ang": [2.81], "bond_index_ICOBI": [0.1]}}, "height_of_its_lowest_Al_over_the_outermost_Al_and_O_ang": 1.82, "its_most_changed_bonds_free_and_adsorbed_ang": {"Al–C": [[1.963, 2.29], [1.963, 2.004], [1.963, 1.989]], "C–H": [[1.092, 1.118], [1.093, 1.108], [1.092, 1.106], [1.098, 1.109]], "C–C": [[1.534, 1.544], [1.534, 1.544], [1.534, 1.539]]}, "angles_free_and_adsorbed_deg": {"at its bonded Al": [[119.9, 120.0, 120.1], [98.8, 101.6, 113.0]]}, "largest_move_in_the_slab_but_for_H_ang": {"Al": 0.65}, "shortest_distance_to_its_periodic_images_ang": 5.14}, "parts_of_the_energy_eV": {"straining_the_slab": 1.52, "straining_the_adsorbate": 2.05, "between_its_periodic_images_without_the_slab": 0.0, "joining_the_two_in_those_shapes": -6.55}, "rVV10's_term_within_the_whole_eV": -0.67, "bader_charges_e": {"net_on_the_adsorbate's_atoms": 0.03, "at_its_closest_bonds_before_and_after": {"surface O (which had bonds to 3 Al)": [-1.71, -1.75], "adsorbate C (which had bonds to 1 C, 2 H and 1 Al)": [-0.7, -0.84], "adsorbate Al (which had bonds to 3 C)": [2.32, 2.42], "surface Al (which had bonds to 3 O)": [2.55, 2.55]}}, "dipole_of_the_free_adsorbate_debye": 0.01, "shift_of_the_vacuum_level_on_adsorption_eV": -0.17, "other_relaxed_structures": [{"binding": "Its Al is bonded to 1 O of the surface; 2 of its C are each bonded to 1 Al of the surface.", "closest_bonds": ["adsorbate Al (which had bonds to 3 C) to surface O (which had bonds to 3 Al), 1.86 Å", "adsorbate C (which had bonds to 1 C, 2 H and 1 Al) to surface Al (which had bonds to 3 O), 2.07 Å"], "energy_from_the_same_zero_eV": -2.89}], "structure": {"about": "In Å, from the slab's nearest atom, with z along the outward normal.", "cell_ang": [[12.576, 0.0, 0.0], [-6.288, 10.891, 0.0], [0.0, 0.0, 28.0]], "adsorbate": ["Al -0.50 -0.30 1.77", "C -2.47 2.04 2.56", "C -1.11 1.33 2.74", "H -2.32 3.06 2.15", "H -3.19 1.44 1.98", "H -2.99 2.24 3.50", "H -1.01 1.07 3.81", "H -0.31 2.05 2.55", "C -3.42 -1.39 2.99", "C -2.05 -1.85 2.46", "H -4.21 -1.49 2.23", "H -3.73 -1.98 3.86", "H -3.39 -0.35 3.29", "H -1.30 -1.72 3.25", "H -2.03 -2.95 2.38", "C 1.31 -2.66 2.52", "C 1.13 -1.13 2.58", "H 0.63 -3.14 1.80", "H 2.38 -2.94 2.35", "H 1.08 -3.15 3.47", "H 1.97 -0.65 2.05", "H 1.23 -0.81 3.63"], "nearest_atoms_of_the_slab": ["O 0.00 0.00 0.00", "Al -2.28 -2.02 0.44", "Al -3.16 2.62 0.28", "Al 2.18 -3.55 0.30", "O 0.92 -4.63 -0.11", "O -0.74 -2.59 -0.13", "O -4.46 1.59 -0.11", "O -5.19 -1.04 -0.07", "O 1.92 -1.94 -0.17", "O 2.86 0.50 -0.12", "O -1.63 2.04 -0.17", "O -3.45 4.27 -0.08", "O -2.54 -0.39 -0.13", "O -3.56 -3.05 -0.09", "O 3.74 -4.15 -0.06", "O 1.03 2.73 -0.12", "O -0.90 4.70 -0.06", "Al 0.39 -1.55 -1.00", "O -1.66 -5.01 -0.07", "Al 1.30 1.09 -0.60", "Al -1.46 0.56 -1.29", "Al -4.07 0.05 -0.96", "Al -0.50 -4.08 -1.24", "O 4.50 -1.53 -0.06", "Al 3.12 -0.99 -1.20", "Al -6.77 -0.46 0.04", "Al -0.50 3.18 -0.93", "O -6.17 -3.46 -0.07"]}}, "orbital_levels_from_the_vacuum_eV": {"about": "A thin slab's edges differ from a thick crystal's, and may be those of either face. An empty level within 1.2 eV of the vacuum is left out.", "r²SCAN+rVV10": {"clean_slab_over_the_whole_zone": {"highest_filled": -6.63, "lowest_empty": -1.29}, "free_adsorbate": {"highest_filled": -5.91}, "with_the_adsorbate_on_the_mesh": {"highest_filled": -5.69, "shares_of_those_on_the_adsorbate": [0.94]}}, "HSE06": {"clean_slab_over_the_whole_zone": {"highest_filled": -7.37}, "free_adsorbate": {"highest_filled": -6.54}, "with_the_adsorbate_on_the_mesh": {"highest_filled": -6.28, "shares_of_those_on_the_adsorbate": [0.95]}}}, "runs_below": "They are those on the slab with its adsorbate, and any that ran out of memory. The references' had like inputs, and are left out with their warnings. The first steps were stopped after six on purpose, which the DFT code can call a failure.", "run_times": ["relaxations with a learned potential, and not DFT (162 atoms): 66 s on one shared H100.", "search for poses with the learned potential PET-MAD-S 1.6.0 and D3 (162 atoms): 2,173 s on 16 vCPUs (AMD EPYC).", "r²SCAN+rVV10 first steps from several poses in the DFT code, 4 runs (162 atoms): 228 to 410 s each on 8 vCPUs (AMD EPYC).", "r²SCAN+rVV10 relaxation, 4 runs (162 atoms): 40 to 234 s each on 8 vCPUs (AMD EPYC).", "r²SCAN+rVV10 single point, 3 runs (162 atoms): 137 to 250 s each on 8 vCPUs (AMD EPYC).", "rev-vdW-DF2 and RPBE single points, 2 runs (162 atoms): 47 to 49 s each on 8 vCPUs (AMD EPYC).", "HSE06 single point, 2 runs (162 atoms): 12 to 18 s each on one H200.", "ωB97M-V single point, 2 runs (162 atoms): 22 to 24 s each on one H200."]}